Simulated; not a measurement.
{"formula": "Mo3Co3C", "space_group": "Fd-3m", "property": "plasma frequency and Fermi velocity", "method": {"name": "r²SCAN", "program": "The DFT code and BoltzTraP2 26.3.1", "known_error": "In our tests on 28 metals, its plasma frequencies missed the measured ones by 13% in the median and were mostly too high, most of all in the magnets Fe and FeSn, at 1.7 and 2.6 times the measured."}, "notes": ["BoltzTraP2 interpolated the bands from 165 irreducible k-points. The sums over the Fermi surface are at 300 K, without spin–orbit coupling. The plasma frequency is Drude's, unscreened. All electrons are taken to have one mean free path λ, which isn't calculated. Correlations that make electrons heavier are left out.", "These are the figures of the magnetic order that is given, and can change much with that order.", "The remaining notes are on the crystal's structure and ground state.", "r²SCAN puts the magnetic metals Cr, Fe and Co too low in energy beside many of their compounds, so one that has been made can seem unstable, most of all where that element is among its competing phases.", "r²SCAN can give a metal moments that are too large, or that the real one lacks, and can choose the wrong order."], "structure": {"origin_choice": 2, "cell": {"a": 11.054}, "sites": [["Mo", "48f", 0.4282, 0.125, 0.125], ["Co", "16c", 0, 0, 0], ["Co", "32e", 0.2047, 0.2047, 0.2047], ["C", "16d", 0.5, 0.5, 0.5]], "relaxed_in": "r²SCAN", "starting_structure": "a calculated one from the Materials Project"}, "values": {"plasma_frequency_eV": 2.37, "rms_fermi_velocity_1e5_m_per_s": 1.72, "resistivity_times_mean_free_path_1e-16_ohm_m2": 17.8, "spin_polarisation_of_current_percent": 25}, "ground_state": {"method": "r²SCAN", "program": "dft", "energy_above_hull_meV_per_atom": 60, "magnetic_order": "ferromagnetic"}, "notes_on_the_results": {"notes": ["The mean plasma frequency is 1.88 eV for the majority spin and 1.45 eV for the minority spin, which add in squares. In these sums the two spins have 0.40 and 0.47 states per eV and atom, with root-mean-square velocities of 2.01 and 1.44 × 10⁵ m/s. With one relaxation time, the current's spin polarisation is 25%, in favour of the majority spin."]}, "run_times": {"this_property": ["r²SCAN single point with band energies, 10 runs (28 atoms, 7×7×7 k-mesh, spin-polarised): from 31 s (bands at 16 k-points) to 1.7 min (bands at 165 k-points) on 16 vCPUs (AMD EPYC), summing to 12 min.", "BoltzTraP2, band interpolation and Boltzmann transport, 4 runs (28 atoms, 31 bands): from 8 s (16 irreducible k-points) to 10 s (165 irreducible k-points) on 4 vCPUs, summing to 34 s.", "Together these used 3.3 vCPU-hours."]}}